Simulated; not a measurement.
{"formula": "Cu2HgSiTe4", "space_group": "I-42m", "property": "core-level shift in X-ray photoemission", "of": {"line": "Si 2p", "reference": "silicon, in space group 227"}, "method": {"name": "r²SCAN without spin–orbit coupling, with a core electron taken out of one atom in a supercell of 64 atoms, and the valence electrons relaxed (ΔSCF). Our own script subtracts the reference crystal's result", "program": "VASP 6.6.1, with our DFT code and pydefect 0.10.1 for a charged supercell's images", "known_error": "In our tests on 31 lines of mostly covalent crystals with a gap and no oxygen or halogen, it missed the measured shifts by 0.3 eV on average, usually too high, and by about 0.9 in diamond, AlN and ZnS, while in ionic oxides most shifts were about 1 eV too high."}, "notes": ["The hole leaves the supercell charged. The screening part includes a correction of +0.13 eV for its periodic images, with the electrons' permittivity of 13.4 to 13.7 that our DFT code gives in r²SCAN.", "Counted from the valence band's top, as the known error's measurements of such crystals are too, a shift tells as much of that top as of the atom's charge. Counted from the Fermi level, as most spectra are, the line would lie higher by up to that top's real distance from the conduction band. The top is r²SCAN's, whose error differs between kinds of state, so a small shift between two crystals with unlike tops may be the functional's.", "If the valence band's top is mainly of the p states of Te, spin–orbit coupling would raise it, and the shift with it, by tenths of an eV.", "The reference is counted from its valence band's top, so the shift is higher than it would be from its Fermi level, by up to its gap. The reference's hole is corrected for its periodic images, and that is subtracted with it.", "A positive shift is a higher binding energy than the reference's. The initial-state part is from the level's depth in the ground state, and the screening part is positive where the hole is screened less well than in the reference. Satellites, vibrations and surfaces are left out.", "The level's depth is from the crystal's own cell, and the screening part from two runs of the supercell with the same settings, with the hole and without. There the hole's atom is a species of its own, and the others may have softer PAW files.", "The reference was calculated at its measured structure.", "The remaining notes are on the crystal's structure and ground state.", "The ground state's two gaps alone don't show whether spin–orbit coupling has inverted the bands.", "r²SCAN+rVV10 puts Cu's and Ag's filled d levels too high, so such a compound's gap is typically 0.6 to 1.1 eV too narrow, and can close.", "With spin–orbit coupling a gap in r²SCAN+rVV10 is usually too narrow, unless the bands are inverted, so it needn't be nearer the real one than the gap without."], "caution": "Some of these results are doubtful; see the notes after them.", "values": {"binding_energy_from_the_valence_band_top_eV": 100.4, "binding_energy_shift_eV": 1.61, "initial_state_part_eV": 1.9, "screening_part_eV": -0.3, "counted_from": "the valence band's top", "reference_counted_from": "the valence band's top"}, "structure": {"cell": {"a": 6.116, "c": 11.78}, "sites": [["Cu", "4d", 0, 0.5, 0.25], ["Hg", "2a", 0, 0, 0], ["Si", "2b", 0, 0, 0.5], ["Te", "8i", 0.2295, 0.2295, 0.3646]], "relaxed_in": "r²SCAN+rVV10", "starting_structure": "a calculated one from the Materials Project"}, "ground_state": {"method": "r²SCAN+rVV10", "program": "our DFT code", "energy_above_hull_meV_per_atom": 0, "magnetic_order": "none"}, "notes_on_the_results": {"notes": ["In r²SCAN, whose gaps are usually too narrow, the hole pulls an empty level down to the valence band, and 0.1 electrons fall into it. That makes the energy less sure than usual. If a real hole does so too, its line has satellites, and this is the energy of its best screened part."]}, "run_times": {"this_property": ["Our DFT code, r²SCAN DFPT permittivity and Born charges with their ground state (8 atoms, 147 k-points, 10×10×10 k-mesh for the density and further k-points of its own for the field's response): 62 s on 16 vCPUs (AMD EPYC).", "Our DFT code, r²SCAN DFPT permittivity and Born charges with their ground state (2 atoms, 9×9×9 k-mesh, further k-points of its own for the field's response): 3 s on 4 vCPUs (AMD EPYC).", "pydefect, image-charge correction, 2 runs: 2 s each on 4 vCPUs (AMD EPYC).", "Its runs, timed or not, include those on its reference."]}}